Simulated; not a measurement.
{"formula": "NaHSO4", "space_group": "P2_1/c", "property": "pair of antisites", "of": {"defect": "O and S on each other's sites", "ends_as": "another defect, in which an exchanged atom lies far from the site that it was given", "charge": 0}, "method": {"name": "r²SCAN supercell, relaxed in a fixed cell", "program": "dft", "known_error": "It wasn't checked against measurement; in our tests larger cells changed it by up to 0.52 eV, and may change it by more where the two atoms aren't neighbours or leave their sites."}, "notes": ["Two nearby atoms of unlike elements, from among O and S, were exchanged in a supercell of 112 atoms that repeats every 11.5 Å, and all atoms were relaxed in the fixed cell.", "Only the neutral defect was calculated, though in a crystal with a gap a charged one may cost less.", "An element's sites are numbered in the order in which the structure lists them.", "The remaining notes are on the crystal's structure and ground state.", "The gap in r²SCAN is typically 20 to 30% too narrow, by our tests."], "caution": "Some of these results are doubtful; see the notes after them.", "values": {"energy_to_exchange_two_nearby_atoms_eV": 7.74}, "structure": {"cell": {"a": 5.128, "b": 7.522, "c": 9.292, "beta": 113.06}, "sites": [["Na", "4e", 0.0132, 0.0059, 0.2968], ["H", "4e", 0.3885, 0.542, 0.6256], ["S", "4e", 0.4038, 0.2244, 0.0628], ["O", "4e", 0.2291, 0.1237, 0.5607], ["O", "4e", 0.2831, 0.067, 0.1323], ["O", "4e", 0.2983, 0.7447, 0.3349], ["O", "4e", 0.3641, 0.1698, 0.9038]], "relaxed_in": "r²SCAN", "starting_structure": "a calculated one from the Materials Project"}, "ground_state": {"method": "r²SCAN", "program": "dft", "energy_above_hull_meV_per_atom": 0, "magnetic_order": "none"}, "notes_on_the_results": {"notes": ["The cheapest pair that stays exchanged is O4–S (3.16 Å), whose exchange takes 7.74 eV.", "The exchanged S ends 1.3 Å and the exchanged O ends 1.2 Å from the site that it was given, so the energy is that of what the swap turns into, and not of a plain pair of antisites. The distances that shorten by 0.4 Å or more, to under 3.6 Å, are 1 O–S from 2.65 to 1.50 Å, 1 O–S from 3.12 to 1.51 Å, 1 H–O from 3.25 to 1.00 Å, 1 H–O from 2.98 to 1.02 Å, 1 Na–O from 4.27 to 2.51 Å, 1 Na–O from 3.80 to 2.55 Å and 52 more, which may include new bonds. In all, 2 H, 7 O and 1 S move by 0.7 to 2.3 Å.", "The crystal's gap in r²SCAN is 6.46 eV, and the swap leaves 2.0 electrons in it, about 0.3 eV above the valence band, and 2.0 electrons in it, about 1.5 eV above the valence band, and 4.0 empty states in it, about 5.8 eV above the valence band. Further filled levels lie up to about 0.3 eV above the valence band.", "A learned potential (PET-OMat) gave DFT its first guesses. It also pushed the atoms around this pair to look for other minima, and the lowest that it reached in that way led DFT to the same energy as another starting structure. Also relaxed: O2–S (1.59 Å), 1.27 eV higher; O3–S (1.46 Å), 4.72 eV higher. O4–S (1.47 Å) and O1–S (1.45 Å) don't count, since on relaxing one of the two atoms goes back to its own site. Further pairs were relaxed only with that potential, which puts O4–S (3.35 Å), O1–S (4.24 Å), O1–S (4.46 Å) and 3 more higher, though it can misrank them. The relaxation kept any symmetry that the pair has, which may be all that stops its atoms from going back."]}, "run_times": {"this_property": ["The learned potential PET-OMat, relaxations of a supercell with an antisite pair, 2 runs (112 atoms): 7.1 min (4 defect positions) and 7.3 min (7 defect positions) on 16 vCPUs (AMD EPYC).", "r²SCAN relaxation in a fixed cell, 14 runs (112 atoms, 9 k-points): from 25 s (6 steps) to 9.8 min (spin-polarised, 30 steps) on 16 vCPUs, summing to 57 min.", "r²SCAN single point, 17 runs: from 4 s (28 atoms, 64 k-points) to 2.4 min (112 atoms, 9 k-points, spin-polarised) on 16 vCPUs, summing to 18 min.", "r²SCAN single point (28 atoms, 36 k-points): 13 s on 4 vCPUs (Intel Xeon).", "Together these used 24 vCPU-hours.", "Its runs, timed or not, include those on the perfect crystal."]}}